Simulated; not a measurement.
{"formula": "KGdCdTe3", "space_group": "Cmcm", "property": "Mössbauer parameters", "of": {"nucleus": "155Gd"}, "method": {"name": "r²SCAN+rVV10", "program": "dft", "known_error": "In our tests its isomer shifts missed 17 measured ones by 0.02 mm/s on average, of a range of 0.7."}, "notes": ["The parameters are for atoms at rest. Velocities are for the γ ray of 86.5 keV. The coupling is eQVzz, for the ground level's tabulated quadrupole moment Q of +1270 mb (Stone, IAEA, INDC(NDS)-0833, 2021).", "The isomer shift is against a source in SmPd₃, from the density at the nucleus by a straight line that is fitted to the measured shifts of 17 sites. Thirteen of those sites are in closely related silicides, and none is in an oxide. In our tests on three metals, Vzz was 0.4 to 1.6 times the measured one.", "Spin–orbit coupling is left out, which can move the gradients at and beside Gd and Te. In our tests it moved some heavy elements' by next to nothing, and Bi's in Bi₂Se₃ by over half.", "The gradients are those of the magnetic state, whose order, uneven filling of the orbitals or slight distortion can give a site a gradient or an asymmetry that the structure's symmetry forbids.", "The remaining notes are on the crystal's structure and ground state.", "The gap in r²SCAN+rVV10 is typically 20 to 30% too narrow, by our tests.", "With spin–orbit coupling a gap in r²SCAN+rVV10 is usually too narrow, so it needn't be nearer the real one than the gap without.", "r²SCAN+rVV10 can choose the wrong magnetic order, or give one to a crystal that really has none."], "caution": "The crystal's structure or ground state is in some doubt; see the notes after the results.", "structure": {"cell": {"a": 4.486, "b": 15.489, "c": 11.783}, "sites": [["K", "4c", 0, 0.2451, 0.25], ["Gd", "4a", 0, 0, 0], ["Cd", "4c", 0, 0.5357, 0.25], ["Te", "4c", 0, 0.9221, 0.25], ["Te", "8f", 0, 0.365, 0.5527]], "relaxed_in": "r²SCAN+rVV10", "starting_structure": "a calculated one from the Alexandria database"}, "values": {"sites": {"Gd": {"isomer_shift_mm_per_s": 0.56, "quadrupole_coupling_mm_per_s": 3.66, "Vzz_1e21_V_per_m2": 8.32, "asymmetry": 0.08, "Vzz_axis": "at 82° to its shortest bond (to Te)"}}}, "ground_state": {"method": "r²SCAN+rVV10", "program": "dft", "energy_above_hull_meV_per_atom": 18, "magnetic_order": "antiferromagnetic"}, "notes_on_the_results": {"notes": ["No hyperfine field is given, since in our tests at Eu and Gd its contact part was 3 to 8 times the whole measured field.", "The remaining notes are on the crystal's structure and ground state.", "The ground state's band edges weren't searched for again with spin–orbit coupling, so its gap with that may be too wide."]}, "run_times": {"this_property": ["r²SCAN+rVV10 single point with electric field gradients (24 atoms, 72 k-points, spin-polarised): 4.0 min on 16 vCPUs (Intel Xeon)."]}}